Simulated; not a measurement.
{"formula": "Ge3As4", "space_group": "P-43m", "property": "Pockels effect", "method": {"name": "r²SCAN perturbation theory for χ⁽²⁾, the Raman tensors, the Born charges and the vibrations at Γ, in a clamped cell at 0 K and at low optical frequency", "program": "The DFT code, with our own scripts for combining those by Veithen, Gonze and Ghosez's formula", "known_error": "The error of these figures isn't known, since our tests against measurement counted no such run."}, "notes": ["A direction in square brackets is a lattice vector's."], "caution": "Some of these results are doubtful; see the notes after them.", "structure": {"cell": {"a": 5.463}, "sites": [["Ge", "3c", 0, 0.5, 0.5], ["As", "4e", 0.2207, 0.2207, 0.2207]], "relaxed_in": "r²SCAN", "starting_structure": "a calculated one from the Materials Project"}, "values": {"largest_r_pm_per_V": null, "largest_n3r_pm_per_V": null, "largest_n3r_over_the_permittivity_along_the_field_pm_per_V": null}, "ground_state": {"method": "r²SCAN", "program": "dft", "energy_above_hull_meV_per_atom": 56, "magnetic_order": "none"}, "notes_on_the_results": {"notes": ["This run failed a check, so its figures are only in these notes, as calculated, and aren't given as values. In r²SCAN the least direct gap is only 0.48 eV, under our limit of 0.7 eV, below which a response of third order depends strongly on the gap, and may not be converged.", "The electrons' response keeps r²SCAN's own gap, which is about 0.4 eV on its k-mesh, though a mesh can miss the band edges. The cell is clamped, as above its acoustic resonances, so the part that a piezoelectric strain adds is left out.", "r in pm/V, with its electrons' and its ions' parts in brackets, and x, y and z along a, b and c: r₄₁ = −5.58 (−5.88, +0.30), and symmetry gives the rest.", "The largest coefficient for any polarisation of the light and direction of the field is 6.45 pm/V, for light polarised along [111] and a field along [111]. The clamped permittivity along that field is 17.9.", "Of that coefficient, taken as positive, the electrons give +6.79 pm/V and the ions −0.34. The ions' largest parts come from the vibrations at 218 cm⁻¹ (−0.68 pm/V, with its kinetic energy 63% on Ge and 37% on As), 114 cm⁻¹ (+0.57 pm/V, with 72% on As and 28% on Ge) and 279 cm⁻¹ (−0.24 pm/V, with 67% on Ge and 33% on As).", "The electrons' refractive index n at low frequency is 4.090. A field E changes the refractive index n by −n³rE/2.", "The product n³r reaches 441 pm/V, for about the same light and field as r.", "The ratio of n³r to the clamped permittivity along the field reaches 24.6 pm/V, for about the same light and field as r.", "The remaining notes are on the crystal's structure and ground state.", "In r²SCAN, a gap as narrow as this crystal's is often half the real one, or less."]}, "run_times": {"this_property": ["r²SCAN DFPT Raman tensors and χ⁽²⁾ with their ground state (7 atoms, 5×5×5 k-mesh, 10×10×10 k-mesh for the density and further k-points of its own for the field's response): 4.5 min on 16 vCPUs (Intel Xeon).", "r²SCAN DFPT Γ-point phonons, permittivity and Born charges with their ground state (7 atoms, 256 k-points, 11×11×11 k-mesh for the density and further k-points of its own for the field's response): 39 s on 16 vCPUs (AMD EPYC).", "Together these used 82 vCPU-minutes."]}}